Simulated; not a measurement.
{"formula": "Sn3O4", "space_group": "P4_2/mbc", "property": "Seebeck coefficient against doping and temperature", "of": {"carriers": "holes"}, "method": {"name": "Boltzmann equation at a constant relaxation time, on r²SCAN's bands with spin–orbit coupling", "program": "The DFT code and BoltzTraP2 26.3.1", "known_error": "In our only tests with gaps over 1 eV in r²SCAN, on three oxides and TiCoSb, whose gaps reach 2.2 eV, it fell short of all 14 measured coefficients, typically by a third. Our checks add no k-points between the lines that a note describes, so a value can occasionally be off by several times what they show, above all where many bands cross near an edge, as in a supercell."}, "notes": ["Each mass is that of one parabolic band with as many holes and the same conductivity or Seebeck coefficient.", "The values without an axis are for grains of all orientations side by side.", "While one sign of carrier conducts, the coefficient depends on how the relaxation time changes with energy, and not on its length. The second set of values has scattering in proportion to the density of states, which in doped crystals missed measurements by more, nearly always falling short, and sometimes had the wrong sign.", "The highest power factor is sought among the dopings of 10¹⁷ to 10²¹ per cm³ that give the coefficient the carriers' own sign, and leave the Fermi level within 0.5 eV of the gap.", "Doping only moves the Fermi level in the static crystal's bands, which is crude at 10²¹ per cm³. Phonon drag and polarons are left out, and whether the crystal can be so doped or so heated isn't calculated.", "The remaining notes are on the crystal's structure and ground state.", "The gap in r²SCAN is typically 20 to 30% too narrow, by our tests."], "structure": {"cell": {"a": 8.678, "c": 6.222}, "sites": [["Sn", "4d", 0, 0.5, 0.25], ["Sn", "8h", 0.1482, 0.1657, 0], ["O", "8g", 0.3314, 0.8314, 0.25], ["O", "8h", 0.1002, 0.6246, 0]], "relaxed_in": "r²SCAN", "starting_structure": "a guess, made by putting other elements into another crystal's structure, and relaxing or resizing it with learned potentials"}, "values": {"net_doping_per_cm3": [1e+18, 1e+19, 1e+20, 1e+21], "seebeck_coefficient_microvolt_per_K": {"300 K": [633, 435, 244, 88], "600 K": [721, 522, 326, 139], "900 K": [759, 561, 363, 168]}, "seebeck_coefficient_with_scattering_by_density_of_states_microvolt_per_K": {"300 K": [571, 373, 186, 81], "600 K": [683, 485, 291, 124], "900 K": [733, 535, 338, 151]}, "seebeck_coefficient_by_axis_microvolt_per_K": {"a": {"300 K": [626, 428, 237, 87], "600 K": [718, 520, 324, 141], "900 K": [762, 563, 366, 173]}, "c": {"300 K": [646, 448, 257, 91], "600 K": [724, 526, 328, 135], "900 K": [755, 557, 359, 159]}}, "conductivity_over_relaxation_time_1e18_per_ohm_m_s": {"300 K": [0.019, 0.19, 1.9, 15], "600 K": [0.016, 0.16, 1.6, 15], "900 K": [0.015, 0.15, 1.5, 14]}, "conductivity_over_relaxation_time_by_axis_1e18_per_ohm_m_s": {"a": {"300 K": [0.019, 0.19, 1.8, 14], "600 K": [0.015, 0.15, 1.5, 14], "900 K": [0.014, 0.14, 1.4, 13]}, "c": {"300 K": [0.02, 0.2, 1.9, 18], "600 K": [0.018, 0.18, 1.8, 17], "900 K": [0.016, 0.16, 1.6, 15]}}, "undoped_seebeck_coefficient_microvolt_per_K": {"900 K": -652}, "undoped_seebeck_coefficient_with_scattering_by_density_of_states_microvolt_per_K": {"900 K": -1011}, "undoped_seebeck_coefficient_by_axis_microvolt_per_K": {"a": {"900 K": -664}, "c": {"900 K": -628}}, "undoped_conductivity_over_relaxation_time_1e18_per_ohm_m_s": {"900 K": 8.5e-05}, "undoped_conductivity_over_relaxation_time_by_axis_1e18_per_ohm_m_s": {"a": {"900 K": 8.5e-05}, "c": {"900 K": 8.5e-05}}, "undoped_carriers_of_each_sign_per_cm3": {"900 K": 1100000000000000.0}, "fermi_level_below_the_valence_band_top_eV": {"300 K": [-0.13, -0.07, 0.0, 0.1], "600 K": [-0.31, -0.19, -0.07, 0.09], "900 K": [-0.51, -0.34, -0.15, 0.06]}, "conductivity_mass_in_electron_masses": {"300 K": [1.5, 1.5, 1.5, 1.9], "600 K": [1.7, 1.7, 1.8, 1.9], "900 K": [1.9, 1.9, 1.9, 2.1]}, "seebeck_mass_in_electron_masses": {"300 K": [2.9, 3.0, 3.0, 3.1], "600 K": [2.9, 2.9, 2.9, 2.7], "900 K": [2.6, 2.6, 2.6, 2.4]}, "highest_power_factor_over_relaxation_time_1e10_W_per_m_K2_s": {"300 K": 14, "600 K": 29, "900 K": 39}, "doping_at_that_power_factor_per_cm3": {"300 K": 4e+20, "600 K": 7e+20, "900 K": 9e+20}, "seebeck_coefficient_at_that_power_factor_microvolt_per_K": {"300 K": 147, "600 K": 166, "900 K": 178}, "gap_of_these_bands_eV": 1.84}, "ground_state": {"method": "r²SCAN", "program": "dft", "energy_above_hull_meV_per_atom": 38, "magnetic_order": "none"}, "notes_on_the_results": {"notes": ["The bands have a gap of 1.84 eV, against a gap of 1.85 eV without spin–orbit coupling.", "Within 0.3 eV of their top, the valence bands have maxima at M (one valley, shared by 2 bands) and at Γ (one valley, 0.09 eV lower). Valleys with a barrier of under 15 meV between them count as one. Where two bands cross, the interpolation can make the crossing look like a valley.", "The sums count the calculated bands' states within 1.2 eV of the band edges, with BoltzTraP2's limit on the Fermi function's argument (fd._FD_XMAX) set to 60. For the second set, our script finds the mean squared velocity at each energy in bins of 0.005 meV, on up to eight randomly shifted k-meshes.", "BoltzTraP2 interpolated the bands from 231 k-points that symmetry leaves distinct, and misses further points near the edges by about 1 meV. The crystal's lattice planes lie up to 8.7 Å apart, so each k-point near a band edge was put on a line of 12 across the zone, at right angles to those planes. As a check, the sums were repeated with lines of half as many, with other random shifts. That changes the given tables of Seebeck coefficients and conductivities by 2% or less, with a coefficient's size taken as at least 86 μV/K and at most 500.", "The undoped values hang on the gap, and the coefficient above all on the assumption that electrons and holes have the same relaxation time. At 900 K they hold only for a perfect crystal, since a real one's defects can outnumber so few carriers. At 300 and 600 K so few carriers cross the gap that they aren't given."]}, "run_times": {"this_property": ["r²SCAN+SOC single point with band energies, 3 runs (28 atoms, 24 k-points): from 57 s (bands at 15 k-points) to 2.0 min (bands at 63 k-points) on 16 vCPUs (Intel Xeon), summing to 4.6 min.", "r²SCAN+SOC single point with band energies (28 atoms, 24 k-points, bands at 121 k-points): 1.8 min on 16 vCPUs (Intel Xeon).", "BoltzTraP2, band interpolation and Boltzmann transport, 2 runs (28 atoms, 10 bands): 5 s (171 irreducible k-points) and 10 s (231 irreducible k-points) on 4 vCPUs (AMD EPYC).", "BoltzTraP2, band interpolation and search for valleys (28 atoms, 10 bands, 116 irreducible k-points): 2 s on 4 vCPUs (AMD EPYC).", "Together these used 1.7 vCPU-hours."]}}